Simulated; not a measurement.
{"material": "amorphous Ti₉₂Nb₈ oxide", "family": "optical oxide films and glasses", "design": {"base": "Ti", "second": "Nb", "second_percent": 8, "third": null, "third_percent": 0, "fourth": null, "fourth_percent": 0}, "nominal_atomic_percent": {"Nb": 2.63, "O": 67.11, "Ti": 30.26}, "method": "One cell of this glass, which learned potentials quenched from the melt and DFT then relaxed. One cell's values scatter about the glass's. Springs kept the hot anions from pairing. So fast a quench leaves more disorder than a real glass has, and the composition may really crystallise or unmix. VASP then calculated the cells in r²SCAN+rVV10 at one k-point, without spin. A cell counts as relaxed if no force is over 0.15 eV/Å. A learned potential proposes how the ions follow a strain or a field, and directions in which it slides are pinned. That can leave one cell's modulus a fifth too high. The moduli are Voigt's averages, an upper bound. Neighbours are counted within 1.32 times the cation's usual distance to its three nearest anions, and their means are over the cations. The mean bond length averages each kind of bond's median. The formation energy is from the elements' crystals and molecules, whose runs had their own cutoff and k-meshes, with no correction. The electrons' responses are plain r²SCAN's. The spectrum is of independent electrons on a finer mesh, with the empty bands raised by HSE06's shift. Tauc's line is fitted where α is 30,000 to 200,000 per cm, and no gap is given where it ends well below the cells' lowest transitions. The index is at 633 nm, from ε∞ in a finite field, with that spectrum's dispersion.", "check_against_measurements": {"summary": "Against measurements on dense films and bulk glasses of oxides and oxynitrides, this method's mean error, and its root-mean-square error in a change, were: density 1% low and 5% (45 cases); Young's modulus 18% low and 21% (29 cases); index 1% high and 3% (34 cases); dielectric constant κ 3% low and 37% (76 cases); Tauc gap 13% low and 23% (31 cases, and 1 with no value). Over amorphous materials of all sorts, they were 1% high and 2% for 50 bond lengths, and 1% high and 13% for 53 coordination numbers. No formation energy or thermal conductivity was compared.", "properties": {"density": {"bar": "met", "least_change_taken_as_resolved": "12%"}, "Young's modulus": {"bar": "missed, with an error in a change of 21% (23% among films), against a bar of 11% and 64% for predicting no change", "least_change_taken_as_resolved": "26%"}, "refractive index": {"bar": "missed, with an error in a change of 4.1% among films, against a bar of 3.5% and 19% for predicting no change", "least_change_taken_as_resolved": "7%"}, "dielectric constant κ": {"bar": "missed, with an error in a change of 37% (45% among films), against a bar of 15% and 90% for predicting no change", "least_change_taken_as_resolved": "57%"}, "Tauc gap": {"bar": "missed, with an error in a change of 23%, against a bar of 9% and 39% for predicting no change", "least_change_taken_as_resolved": "26%"}, "mean bond length": {"bar": "missed, with an error in a change of 2.7% among films, against a bar of 2% and 22% for predicting no change", "least_change_taken_as_resolved": "4%"}, "mean coordination number": {"bar": "missed, with an error in a change of 13% (15% among films), against a bar of 10% and 69% for predicting no change", "least_change_taken_as_resolved": "17%"}}}, "atoms_in_the_cell": {"Nb": 2, "O": 67, "Ti": 31}, "density_g_per_cm3": 4.082, "youngs_modulus_gpa": 136.224, "mean_coordination": 5.697, "mean_bond_length_angstrom": 1.953, "formation_energy_ev_per_atom": -3.249, "static_dielectric_constant": 34.65, "refractive_index": 2.479, "tauc_gap_ev": 3.845, "bulk_modulus_gpa": 120.189, "shear_modulus_gpa": 51.95, "electronic_dielectric_constant": 5.745, "hse06_gap_between_levels_at_gamma_ev": 3.825, "failures": [], "structure_from_the_learned_potential": {"cubic_cell_side_angstrom": 10.355, "positions_angstrom": {"Nb": [[3.354, 10.007, 10.282], [6.728, 4.767, 3.842]], "O": [[7.712, 8.364, 1.556], [7.676, 8.266, 4.29], [1.251, 10.311, 4.729], [5.067, 6.657, 6.501], [8.448, 5.318, 3.102], [2.753, 8.467, 9.474], [7.022, 3.049, 4.411], [5.072, 7.782, 4.398], [10.131, 2.323, 8.673], [5.755, 5.292, 2.358], [6.609, 5.14, 8.14], [9.715, 5.184, 0.893], [3.272, 6.051, 3.171], [5.362, 9.572, 10.233], [10.148, 1.455, 6.222], [2.455, 5.056, 5.214], [3.538, 0.316, 4.011], [6.113, 3.148, 0.938], [3.014, 3.107, 9.342], [4.751, 5.117, 10.163], [3.397, 3.992, 1.832], [2.629, 7.678, 5.806], [0.404, 2.994, 0.886], [0.787, 4.091, 6.967], [0.682, 7.643, 7.784], [9.155, 0.715, 0.568], [6.032, 9.25, 6.845], [2.239, 2.648, 4.617], [8.204, 3.486, 6.903], [0.878, 1.137, 2.643], [7.283, 1.064, 8.636], [7.515, 1.032, 6.052], [2.895, 6.152, 8.203], [9.674, 5.546, 5.544], [8.891, 0.228, 3.561], [4.64, 1.609, 6.154], [4.849, 4.76, 4.685], [0.88, 4.996, 3.19], [4.994, 7.513, 1.345], [4.289, 0.535, 8.64], [1.729, 0.801, 9.557], [8.204, 7.398, 7.066], [5.382, 7.373, 8.99], [9.23, 5.335, 8.548], [6.076, 0.053, 3.965], [4.076, 4.187, 7.321], [5.543, 2.957, 9.021], [6.608, 0.596, 1.726], [2.247, 6.587, 0.858], [7.573, 8.843, 9.226], [2.103, 10.156, 6.927], [7.212, 5.992, 5.252], [1.222, 5.004, 9.403], [1.915, 8.192, 3.303], [3.806, 9.663, 1.878], [1.571, 9.809, 1.085], [4.714, 2.419, 3.457], [3.938, 1.472, 0.94], [9.854, 9.945, 7.904], [7.337, 6.179, 0.224], [9.978, 7.613, 10.055], [9.945, 7.27, 2.61], [10.026, 3.079, 4.137], [8.174, 3.37, 9.928], [10.209, 8.059, 5.124], [2.358, 2.179, 7.205], [8.427, 2.754, 2.168]], "Ti": [[4.286, 2.339, 7.951], [9.166, 8.345, 8.376], [6.698, 4.453, 9.915], [8.569, 1.846, 7.36], [4.216, 5.956, 1.5], [7.53, 9.646, 2.938], [6.166, 1.536, 5.061], [0.512, 1.059, 0.777], [4.813, 0.81, 2.552], [9.051, 6.923, 4.366], [1.476, 6.654, 2.484], [2.113, 9.913, 2.919], [3.458, 3.913, 3.772], [8.294, 5.395, 7.079], [0.762, 4.33, 5.192], [3.86, 6.568, 5.013], [7.662, 1.92, 0.837], [6.292, 7.914, 0.13], [9.862, 3.932, 2.335], [4.238, 3.204, 0.381], [1.625, 6.967, 9.286], [6.155, 10.034, 8.525], [10.052, 3.993, 9.637], [8.944, 6.895, 1.033], [1.216, 8.603, 6.209], [10.213, 1.217, 4.322], [6.359, 7.88, 5.711], [0.955, 0.988, 7.883], [4.838, 5.901, 8.142], [2.774, 1.108, 5.546], [2.31, 4.278, 7.941]]}}, "structure_relaxed_by_dft": {"cubic_cell_side_angstrom": 10.37, "positions_angstrom": {"Nb": [[3.377, 10.041, 10.298], [6.724, 4.747, 3.848]], "O": [[7.727, 8.376, 1.562], [7.688, 8.28, 4.299], [1.249, 10.332, 4.75], [5.07, 6.662, 6.51], [8.453, 5.293, 3.113], [2.776, 8.489, 9.489], [7.028, 3.026, 4.459], [5.089, 7.796, 4.408], [10.167, 2.347, 8.702], [5.76, 5.25, 2.346], [6.63, 5.179, 8.14], [9.73, 5.195, 0.898], [3.292, 6.059, 3.16], [5.391, 9.58, 10.228], [10.096, 1.441, 6.255], [2.46, 5.085, 5.207], [3.528, 0.329, 4.013], [6.111, 3.093, 0.852], [3.052, 3.107, 9.336], [4.761, 5.101, 10.171], [3.398, 3.996, 1.814], [2.639, 7.7, 5.796], [0.391, 3.007, 0.903], [0.793, 4.124, 6.947], [0.7, 7.665, 7.782], [9.202, 0.69, 0.6], [6.069, 9.23, 6.905], [2.223, 2.673, 4.627], [8.24, 3.505, 6.923], [0.868, 1.101, 2.657], [7.375, 1.085, 8.887], [7.39, 1.048, 6.258], [2.904, 6.168, 8.211], [9.686, 5.549, 5.527], [8.865, 0.257, 3.623], [4.595, 1.624, 6.137], [4.851, 4.765, 4.683], [0.886, 4.989, 3.189], [5.016, 7.515, 1.344], [4.338, 0.56, 8.652], [1.742, 0.816, 9.571], [8.211, 7.408, 7.045], [5.386, 7.352, 9.023], [9.252, 5.381, 8.556], [6.088, 0.062, 3.992], [4.051, 4.204, 7.304], [5.606, 2.986, 8.922], [6.622, 0.589, 1.725], [2.269, 6.576, 0.849], [7.593, 8.83, 9.229], [2.095, 10.182, 6.944], [7.213, 5.994, 5.237], [1.221, 5.017, 9.401], [1.898, 8.195, 3.294], [3.845, 9.672, 1.887], [1.624, 9.841, 1.079], [4.703, 2.435, 3.446], [3.936, 1.469, 0.941], [9.865, 9.957, 7.967], [7.363, 6.193, 0.218], [10.01, 7.625, 10.066], [9.958, 7.249, 2.618], [10.034, 3.07, 4.124], [8.201, 3.404, 9.933], [10.214, 8.083, 5.137], [2.328, 2.183, 7.21], [8.395, 2.752, 2.101]], "Ti": [[4.292, 2.37, 7.951], [9.191, 8.34, 8.39], [6.718, 4.461, 9.887], [8.575, 1.883, 7.433], [4.225, 5.967, 1.484], [7.53, 9.657, 2.958], [6.155, 1.538, 5.103], [0.537, 1.086, 0.788], [4.819, 0.801, 2.567], [9.07, 6.935, 4.369], [1.486, 6.633, 2.478], [2.128, 9.916, 2.925], [3.455, 3.932, 3.755], [8.33, 5.426, 7.085], [0.777, 4.342, 5.16], [3.874, 6.58, 5.02], [7.661, 1.846, 0.729], [6.315, 7.917, 0.12], [9.78, 3.923, 2.357], [4.251, 3.207, 0.392], [1.646, 6.996, 9.28], [6.199, 10.101, 8.563], [10.073, 4.02, 9.686], [8.963, 6.918, 1.023], [1.226, 8.63, 6.193], [10.221, 1.213, 4.346], [6.375, 7.881, 5.742], [0.946, 0.986, 7.91], [4.837, 5.9, 8.147], [2.758, 1.132, 5.562], [2.29, 4.274, 7.946]]}}, "run_times": ["melt and quench on the learned potential PET-MAD-S 1.6, 6 runs (100 to 101 atoms): 7,692 to 8,752 s each on 4 vCPUs (AMD EPYC).", "r²SCAN+rVV10 relaxation in VASP, 6 runs (100 to 101 atoms): 389 to 8,780 s each on 16 vCPUs (AMD EPYC, Intel Xeon).", "r²SCAN response to a field in VASP, 4 runs (100 to 101 atoms): 1,109 to 1,832 s each on 16 vCPUs (AMD EPYC, Intel Xeon).", "r²SCAN+rVV10 force constants in VASP, 4 runs (100 to 101 atoms): 768 to 2,057 s each on 16 vCPUs (AMD EPYC, Intel Xeon).", "r²SCAN+rVV10 elastic constants in VASP, 6 runs (100 to 101 atoms): 2,105 to 4,364 s each on 16 vCPUs (AMD EPYC, Intel Xeon).", "HSE06 levels in VASP, 4 runs (100 to 101 atoms): 173 to 356 s each on 16 vCPUs (AMD EPYC, Intel Xeon).", "r²SCAN optical spectrum in VASP, 4 runs (100 to 101 atoms): 622 to 1,093 s each on 16 vCPUs (AMD EPYC, Intel Xeon)."]}